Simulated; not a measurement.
{"formula": "MgSiO3", "space_group": "R-3", "property": "the elastic constants, and the bulk, shear and Young's moduli, in a hybrid", "method": {"name": "small strains in a hybrid, starting from the crystal as relaxed in PBE0", "program": "dft", "run_in": "PBE0", "as_run": ["The DFT code strained the relaxed crystal in PBE0. Its stresses are corrected for a coarse k-mesh by runs of r²SCAN."], "in_general": "The crystal is strained slightly along each independent direction, in the hybrid that relaxed it and its own magnetic order. Each cell's atoms are relaxed on a coarse k-mesh, and r²SCAN's change of stress on a fine one corrects for that, except in a magnetic or correlated insulator, or where a strain nearly closes r²SCAN's gap. The moduli are Hill's means at 0 K. The DFT code relaxes the crystal and each strained cell's atoms, and gives the stresses. Our own scripts combine them and fit the constants."}, "notes": ["The DFT code strained the relaxed crystal in PBE0. Its stresses are corrected for a coarse k-mesh by runs of r²SCAN."], "structure": {"cell": {"a": 4.724, "c": 13.561}, "sites": [["Mg", "6c", 0, 0, 0.1399], ["Si", "6c", 0, 0, 0.3418], ["O", "18f", 0.0113, 0.3811, 0.9266]], "relaxed_in": "PBE0", "starting_structure": "a calculated one from the Materials Project"}, "values": {"bulk_modulus_in_GPa": 213, "shear_modulus_in_GPa": 133, "Young's_modulus_in_GPa": 330}, "notes_on_the_results": {"notes": ["Elastic constants in GPa (atoms relaxed under strains of about 1%, x along a and y in the plane of a and b): C₁₁ = 468, C₁₂ = 156, C₁₃ = 80.6, C₃₃ = 375, C₄₄ = 106, C₁₄ = 18.3, C₁₅ = 26.5.", "A polycrystal, by Hill's mean: bulk modulus 213 GPa, shear modulus 133 GPa, Young's modulus 330 GPa, Poisson's ratio 0.24.", "Held at the hybrid's lattice and not its own, and with its atoms relaxed, r²SCAN gives a bulk modulus of 215 GPa and a shear modulus of 135 GPa."]}, "run_times": {"this_calculation": ["r²SCAN relaxation in a fixed cell for the elastic constants (10 atoms, 6×6×6 k-mesh, 4 steps): 9 s on 4 vCPUs (Intel Xeon).", "r²SCAN relaxation in a fixed cell for the elastic constants, 4 runs (10 atoms, 6×6×6 k-mesh): from 6 s (4 steps) to 10 s (5 steps) on 16 vCPUs (AMD EPYC), summing to 28 s.", "PBE0 relaxation in a fixed cell for the elastic constants, 4 runs (10 atoms, 50 k-points, 3 steps): 6 to 13 s each on 16 vCPUs, summing to 33 s.", "r²SCAN single point for the elastic constants, 8 runs (10 atoms): from 5 s (50 k-points) to 9 s (6×6×6 k-mesh) on 4 vCPUs (Intel Xeon), summing to 56 s.", "Together these used 21 vCPU-minutes."]}}